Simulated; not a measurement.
{"formula": "YTiAs", "space_group": "P4/nmm", "property": "surface energy and work function", "of": {"face": "(1 0 0)", "termination": "YTiAs, with YTiAs at 1.98 Å beneath it as cut"}, "method": {"name": "r²SCAN on a slab", "program": "dft"}, "notes": ["The slab is bare and stoichiometric. A learned potential (PET-OMat) chose its cut and starting positions, from which r²SCAN relaxed it."], "caution": "Some of these results are doubtful; see the notes after them.", "values": {"surface_energy_J_per_m2": null, "work_function_eV": null}, "structure": {"origin_choice": 2, "cell": {"a": 3.956, "c": 7.737}, "sites": [["Y", "2c", 0.25, 0.25, 0.3533], ["Ti", "2a", 0.75, 0.25, 0], ["As", "2c", 0.25, 0.25, 0.7607]], "relaxed_in": "r²SCAN", "starting_structure": "a calculated one from the Alexandria database", "slab": {"atoms": 18, "thickness_A": 11.9, "surface_cell": {"a": 3.96, "b": 7.74, "gamma": 90.0}}}, "ground_state": {"method": "r²SCAN", "program": "dft", "energy_above_hull_meV_per_atom": 75, "magnetic_order": "ferromagnetic", "kind_of_order_is_decided_in_this_method": false}, "notes_on_the_results": {"notes": ["Those differ slightly, which adds to the error of any difference between the runs, and can by itself fail a check.", "The slab, or the cell that it's set against, may not have kept the crystal's state of spins and orbitals. So its figures are unreliable, and none is given as a value.", "The cut breaks 13.1 Y–As (2.93 Å), 6.5 Ti–As (2.71 Å), 6.5 Ti–Ti (2.80 Å), 6.5 Y–Ti (3.37 Å) and 6.5 Y–Y (3.60 Å) bonds per nm², for the two new faces together.", "The remaining notes are on the crystal's structure and ground state.", "The magnetic order is undecided, since the lowest states are too close to rank with confidence. DFT often gives a metal weak moments that the real one lacks, so this one's may not be real."], "on_the_method": {"known_error": "None applies, since it gives no value."}}, "run_times": {"this_property": ["The learned potential PET-OMat, first guess at the structure, which DFT may not use (6 atoms): 7 s on 4 vCPUs (Intel Xeon).", "The learned potential PET-OMat, screening and relaxations of candidate slabs, 3 runs (at most 96 atoms): from 29 s (1 face) to 69 s (12 faces) on 16 vCPUs (AMD EPYC), summing to 2.3 min.", "r²SCAN relaxation in a fixed cell (12 atoms, 100 k-points, spin-polarised, cell with vacuum, 5 steps): 14 s on 16 vCPUs (AMD EPYC).", "r²SCAN single point, 9 runs (spin-polarised): from 12 s (6 atoms, 1,764 k-points) to 3.9 min (36 atoms, 56 k-points, cell with vacuum) on 16 vCPUs, summing to 11 min.", "r²SCAN relaxation in a fixed cell, 4 runs (spin-polarised, cell with vacuum): from 5.0 min (18 atoms, 50 k-points, 4 steps) to 20 min (36 atoms, 30 k-points, 5 steps) on 16 vCPUs, summing to 38 min.", "Together these used 14 vCPU-hours.", "These runs were for 5 cuts of its faces together."]}}